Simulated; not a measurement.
{"formula": "Y5Fe2Te2", "space_group": "Cmcm", "property": "relaxed structure and formation energy", "method": {"name": "r²SCAN+rVV10", "program": "dft", "known_error": "On compounds with a large volume per atom in our tests, it missed measured formation enthalpies by 0.06 eV per atom and volumes by 1.7% on average. Its competing phases and elements may have used any of our builds. Put on one zero, their energies agreed within 0.13 meV per atom in nine of ten, but about one magnetic run in fifty ended in another state."}, "notes": ["The values with spin–orbit coupling rest on a further run, with no atom moved and the spins started along c. All the others leave it out.", "The hull is built from a list of measured and predicted phases of these elements, in the same method. Most of those were relaxed by a learned potential and then loosely by DFT, which in a few left the potential's cell as it was.", "In our tests the cohesive energies of 22 transition metals missed by 0.4 eV per atom on average, and a compound carries its elements' errors in proportion.", "The states at the Fermi level are averaged over about 0.1 eV.", "A label such as Y1 counts that element's sites, in the structure's order.", "Our list of phases has no other structure of this formula, so none was compared.", "r²SCAN+rVV10 can give a metal moments that are too large, or that the real one lacks, and can choose the wrong order."], "values": {"formation_energy_eV_per_atom": -0.705, "energy_above_hull_meV_per_atom": 22, "cohesive_energy_eV_per_atom": 4.77, "band_gap_eV": 0.0, "states_at_fermi_level_per_eV_per_atom": 0.4, "unenhanced_sommerfeld_coefficient_mJ_per_K2_per_mol_of_atoms": 0.95, "density_g_per_cm3": 5.91, "volume_Å3_per_atom": 25.35, "magnetic_order": "antiferromagnetic", "kind_of_order_is_decided_in_this_method": true, "net_moment_μB_per_formula_unit": 0.0, "formation_energy_with_spin_orbit_eV_per_atom": -0.701, "band_gap_with_spin_orbit_eV": 0.0, "states_at_fermi_level_with_spin_orbit_per_eV_per_atom": 0.4, "dimensions_of_bonding": 3, "is_polar": false, "nearest_neighbours_Å": {"Fe–Fe": 2.34, "Y–Fe": 2.88, "Y–Te": 3.14}, "neighbours": {"Y1": "2 Fe at 3.04 and 3.30 Å, 2 Te at 3.20 Å and 8 Y (4 at 3.53 and 4 at 3.54 Å)", "Y2": "3 Fe (2 at 2.93 and 1 at 2.95 Å), 3 Te (1 at 3.14 and 2 at 3.17 Å) and 5 Y (2 at 3.54, 2 at 3.74 and 1 at 3.75 Å)", "Y3": "3 Fe (1 at 2.88 and 2 at 2.94 Å), 4 Te (2 at 3.30 and 2 at 3.36 Å) and 5 Y (2 at 3.53, 2 at 3.74 and 1 at 3.78 Å)", "Fe1": "2 Fe at 2.34 Å (117° apart) and 7 Y (2 at 2.88, 4 at 2.93 and 1 at 3.30 Å)", "Fe2": "2 Fe at 2.34 Å (117° apart) and 7 Y (4 at 2.94, 2 at 2.95 and 1 at 3.04 Å)", "Te": "8 Y at 3.14 to 3.36 Å"}, "lowest_mixture_of_other_formulas": [{"formula": "Y8Te3", "space_group": "C2/m", "share_of_atoms": 0.457, "formation_energy_eV_per_atom": -0.882, "structure_is_from": "the Materials Project"}, {"formula": "Y6Fe13Te", "space_group": "I4/mcm", "share_of_atoms": 0.342, "formation_energy_eV_per_atom": -0.192, "structure_is_by_analogy": true}, {"formula": "Y3Te2", "space_group": "Pnma", "share_of_atoms": 0.202, "formation_energy_eV_per_atom": -1.281, "structure_is_from": "Alexandria"}], "energy_above_that_mixture_meV_per_atom": 22}, "measured": ["Measured at an unlisted temperature: a = 3.959 Å, b = 15.057 Å and c = 15.216 Å (Maggard and Corbett, Inorganic Chemistry 43, 2556, 2004; COD 4344158). The relaxed volume is 0.6% larger. In the measured cell, the relaxed fractional coordinates put every atom within 0.04 Å of its measured place.", "Measured: volume 25.20 Å³/atom (diffraction)."], "structure": {"cell": {"a": 3.993, "b": 15.124, "c": 15.11}, "sites": [["Y", "4c", 0, 0.1065, 0.25], ["Y", "8f", 0, 0.2447, 0.6259], ["Y", "8f", 0, 0.4644, 0.1199], ["Fe", "4c", 0, 0.3248, 0.25], ["Fe", "4c", 0, 0.9056, 0.25], ["Te", "8f", 0, 0.1178, 0.0386]], "relaxed_in": "r²SCAN+rVV10", "before_relaxation": {"source": "a measured one from the Crystallography Open Database", "space_group": "Cmcm", "cell": {"a": 3.959, "b": 15.057, "c": 15.216}, "sites": [["Y", "4c", 0, 0.1061, 0.25], ["Y", "8f", 0, 0.2444, 0.625], ["Y", "8f", 0, 0.4631, 0.1187], ["Fe", "4c", 0, 0.3263, 0.25], ["Fe", "4c", 0, 0.9034, 0.25], ["Te", "8f", 0, 0.1169, 0.0388]]}}, "notes_on_the_results": {"notes": ["DFT reaches this structure both by itself and after a learned potential has taken the relaxation's first steps. No distortion of lower symmetry was looked for, except any that an order of spins or orbitals brings, so the crystal may be unstable against one.", "Through its 2 Te, Y1 shares corners with 14 Y (Y–Te–Y 66 to 145°). Through its 3 Te, Y2 shares edges with 4 Y, and corners with 13 Y (Y–Te–Y 68 to 156°). Through its 4 Te, Y3 shares a face with 1 Y, edges with 6 Y, and corners with 12 Y (Y–Te–Y 66 to 156°). That count leaves out Fe.", "The formation energy is relative to hcp Y (ferromagnetic in r²SCAN+rVV10, unlike the real metal; the moments lower that metal by about 40 meV per Y atom), ferromagnetic bcc Fe and trigonal Te.", "The relaxed crystal is itself among the listed phases, one from the Materials Project, and the Materials Project or the COD lists a sample in its space group."]}, "run_times": {"relaxation_and_ground_state": ["r²SCAN+rVV10 single point, 2 runs (18 atoms, 24 k-points, spin-polarised): 30 to 38 s each on 4 vCPUs (AMD EPYC).", "r²SCAN+rVV10 single point, 28 runs: from 7 s (18 atoms, 96 k-points, light settings) to 67 s (36 atoms, 48 k-points, spin-polarised, light settings) on 16 vCPUs, summing to 19 min.", "r²SCAN+rVV10 relaxation, 5 runs: from 32 s (18 atoms, 80 k-points, 8 steps) to 96 s (36 atoms, 40 k-points, spin-polarised, 7 steps) on 16 vCPUs (AMD EPYC), summing to 5.2 min.", "r²SCAN+rVV10 single point (18 atoms, 96 k-points, spin-polarised, light settings): 41 s on 16 vCPUs (AMD EPYC).", "r²SCAN+rVV10 single point with band energies (36 atoms, 120 k-points, bands at 82 k-points, spin-polarised): 2.8 min on 16 vCPUs (AMD EPYC).", "r²SCAN+rVV10 single point with density of states (36 atoms, 24 k-points, 192-point k-mesh for the density of states, spin-polarised): 71 s on 16 vCPUs (AMD EPYC).", "r²SCAN+rVV10+SOC single point with density of states (36 atoms, 24 k-points, 192-point k-mesh for the density of states): 52 min on 16 vCPUs (AMD EPYC).", "Together these used 22 vCPU-hours."]}}